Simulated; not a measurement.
{"formula": "ZrTaC", "space_group": "P3m1", "property": "relaxed structure and formation energy", "method": {"name": "r²SCAN", "program": "dft", "known_error": "On alloys and other crystals with few anions or none in our tests, it missed measured formation enthalpies by 0.05 eV per atom and volumes by 1.5% on average. Its competing phases and elements may have used any of our builds. Put on one zero, their energies agreed within 0.13 meV per atom in nine of ten, but about one magnetic run in fifty ended in another state."}, "notes": ["A learned potential took the relaxation's first steps, and DFT finished it. No distortion of lower symmetry was looked for, except any that an order of spins or orbitals brings, so the crystal may be unstable against one.", "The values with spin–orbit coupling rest on a further run, with no atom moved and the spins started along c. All the others leave it out.", "The hull is built from a list of measured and predicted phases of these elements, in the same method. Most of those were relaxed by a learned potential and then loosely by DFT, which in a few left the potential's cell as it was.", "In our tests the cohesive energies of 22 transition metals missed by 0.4 eV per atom on average, and a compound carries its elements' errors in proportion.", "The states at the Fermi level are averaged over about 0.1 eV.", "The formation energy is relative to ω-Zr (lower in r²SCAN than its usual form), bcc Ta and graphite.", "Our list of phases has no other structure of this formula, so none was compared."], "caution": "Some of these results are doubtful; see the notes after them.", "structure": {"cell": {"a": 3.197, "c": 5.188}, "sites": [["Zr", "1a", 0, 0, 0], ["Ta", "1b", "1/3", "2/3", 0.4936], ["C", "1c", "2/3", "1/3", 0.266]], "relaxed_in": "r²SCAN", "before_relaxation": {"source": "a calculated one from the Alexandria database", "space_group": "P3m1", "cell": {"a": 3.208, "c": 5.204}, "sites": [["Zr", "1a", 0, 0, 0], ["Ta", "1b", "1/3", "2/3", 0.4952], ["C", "1c", "2/3", "1/3", 0.2682]]}}, "values": {"formation_energy_eV_per_atom": -0.633, "energy_above_hull_meV_per_atom": 93, "cohesive_energy_eV_per_atom": 7.72, "band_gap_eV": 0.0, "states_at_fermi_level_per_eV_per_atom": 0.55, "unenhanced_sommerfeld_coefficient_mJ_per_K2_per_mol_of_atoms": 1.29, "density_g_per_cm3": 10.27, "volume_Å3_per_atom": 15.31, "magnetic_order": "ferromagnetic", "kind_of_order_is_decided_in_this_method": false, "net_moment_μB_per_formula_unit": 0.6, "formation_energy_with_spin_orbit_eV_per_atom": -0.636, "band_gap_with_spin_orbit_eV": 0.0, "states_at_fermi_level_with_spin_orbit_per_eV_per_atom": 0.56, "dimensions_of_bonding": 3, "is_polar": true, "nearest_neighbours_Å": {"Ta–C": 2.19, "Zr–C": 2.3}, "neighbours": {"Zr": "3 C at 2.30 Å, 6 Ta (3 at 3.16 and 3 at 3.21 Å) and 6 Zr at 3.20 Å", "Ta": "3 C at 2.19 Å, 6 Zr (3 at 3.16 and 3 at 3.21 Å) and 6 Ta at 3.20 Å", "C": "3 Ta at 2.19 Å and 3 Zr at 2.30 Å [CTa₃Zr₃ octahedron]"}, "lowest_mixture_of_other_formulas": [{"formula": "Zr3C2", "space_group": "Fddd", "share_of_atoms": 0.556, "formation_energy_eV_per_atom": -0.885, "structure_is_from": "OQMD"}, {"formula": "Ta2C", "space_group": "P-3m1", "share_of_atoms": 0.333, "formation_energy_eV_per_atom": -0.698, "structure_is_from": "the Materials Project"}, {"formula": "Ta", "space_group": "P-42_1m", "share_of_atoms": 0.111, "formation_energy_eV_per_atom": -0.01, "lies_below_the_elements_reference": true, "structure_is_from": "the Materials Project"}], "energy_above_that_mixture_meV_per_atom": 93}, "notes_on_the_results": {"notes": ["Through its 3 C, Zr shares edges with 3 Ta, and corners with 6 Zr (Zr–C–Zr 88°) and 3 Ta. Through its 3 C, Ta shares edges with 3 Zr, and corners with 3 Zr and 6 Ta (Ta–C–Ta 94°).", "The magnetic order is undecided, since a rougher run with opposed spins, which are slight within the atomic spheres, ended near or below parallel spins and wasn't followed up. DFT often gives a metal weak moments that the real one lacks, so this one's may not be real."]}, "run_times": {"relaxation_and_ground_state": ["The learned potential PET-MAD, first guess at the structure, which DFT may not use (3 atoms): 9 s on 4 vCPUs (Intel Xeon).", "r²SCAN single point, 6 runs: from 5 s (3 atoms, 1,176 k-points, light settings) to 15 s (6 atoms, 588 k-points, spin-polarised, light settings) on 4 vCPUs (AMD EPYC), summing to 52 s.", "r²SCAN single point, 2 runs (6 atoms, 576 k-points, spin-polarised, light settings): 15 to 29 s each on 16 vCPUs (AMD EPYC).", "r²SCAN relaxation, 2 runs (3 atoms, 972 k-points, 5 steps): 9 s and 17 s (spin-polarised) on 4 vCPUs (AMD EPYC).", "r²SCAN relaxation, 2 runs (3 atoms, 5,616 k-points): 9 s (5 steps) and 20 s (spin-polarised, 4 steps) on 16 vCPUs (AMD EPYC).", "r²SCAN single point with band energies (3 atoms, 5,616 k-points, bands at 540 k-points, spin-polarised): 15 s on 16 vCPUs (AMD EPYC).", "r²SCAN single point with density of states (3 atoms, 3,564 k-points, spin-polarised): 36 s on 4 vCPUs (AMD EPYC).", "r²SCAN+SOC single point with density of states (3 atoms, 3,564 k-points): 25 s on 16 vCPUs (AMD EPYC).", "Together these used 38 vCPU-minutes."]}}